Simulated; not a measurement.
{"formula": "Li3Y2NpTe6", "space_group": "C2/m", "property": "effective masses", "method": {"name": "r²SCAN+rVV10 without spin–orbit coupling or phonons, as the bare bands' conductivity masses, averaged over each edge's carriers at 300 K", "program": "The DFT code and BoltzTraP2 26.3.1", "known_error": "We have no test on magnets or on f bands, whose masses depend strongly on the functional."}, "notes": ["A carrier's mass is the harmonic mean over directions.", "The distance to the next band is the least at one k-point, among the states within 0.1 eV of the edge.", "A density-of-states mass is that of one band with both spins which would hold as many carriers.", "The moments are held in their order, which a real crystal may have lost at 300 K. Another order, even of nearly the same energy, can halve or double a heavy mass.", "In reality an actinide's 5f bands are much changed by spin–orbit coupling and by correlation, which are left out, so the figures for any edge that is made of them are only a rough guide.", "Coordinates of k are in the reciprocal axes of the conventional cell.", "The remaining notes are on the crystal's structure and ground state.", "A partly filled 5f shell has several states in r²SCAN, and a calculation can end in one that is up to 0.1 eV per atom above the lowest, with another gap and another ranking of the magnetic orders.", "The ground state's moments on neptunium are the spins alone, without the orbital moments that spin–orbit coupling brings. The real moments on neptunium, and their order, may be quite different, or they may vanish.", "With moments on an open 5f shell, the gap in r²SCAN+rVV10 was typically one to two thirds of HSE06's in our tests, both without spin–orbit coupling, which may narrow them.", "With spin–orbit coupling a gap in r²SCAN+rVV10 is usually too narrow, so it needn't be nearer the real one than the gap without.", "r²SCAN+rVV10 can choose the wrong magnetic order, or give one to a crystal that really has none."], "caution": "Some of these results are doubtful; see the notes after them.", "structure": {"cell": {"a": 7.565, "b": 13.072, "c": 7.457, "beta": 109.66}, "sites": [["Li", "2a", 0, 0, 0], ["Li", "4g", 0, 0.3329, 0], ["Y", "4h", 0, 0.1662, 0.5], ["Np", "2d", 0, 0.5, 0.5], ["Te", "4i", 0.2461, 0, 0.7578], ["Te", "8j", 0.2444, 0.1698, 0.2433]], "relaxed_in": "r²SCAN+rVV10", "starting_structure": "a calculated one from the Alexandria database"}, "values": {"electron_mass_mₑ": 0.39, "electron_masses_by_direction_mₑ": {"at 2° from a": 0.32, "along b": 0.4, "at 2° from the normal to the ab plane": 0.49}, "electron_density_of_states_mass_mₑ": 0.68, "effective_density_of_conduction_states_at_300_K_per_cm3": 1.4e+19, "conduction_bottom_at": "zone-boundary point k = (0.5, 0.5, −0.5)", "distance_to_the_next_conduction_band_of_its_spin_eV": 0.31, "distance_to_the_conduction_bottom_of_the_other_spin_eV": 0.17, "hole_mass_mₑ": 0.73, "hole_masses_by_direction_mₑ": {"at 8° from the normal to the bc plane": 0.38, "along b": 1.2, "at 8° from c": 1.5}, "hole_density_of_states_mass_mₑ": 0.52, "effective_density_of_valence_states_at_300_K_per_cm3": 9.3e+18, "valence_top_at": "Γ", "distance_to_the_next_valence_band_of_its_spin_eV": 0.22, "distance_to_the_valence_top_of_the_other_spin_eV": 0.6}, "ground_state": {"method": "r²SCAN+rVV10", "program": "dft", "energy_above_hull_meV_per_atom": 7, "magnetic_order": "ferromagnetic", "kind_of_order_is_decided_in_this_method": false}, "notes_on_the_results": {"notes": ["The gap of these bands, 0.70 eV, is well under HSE06's, 1.22, so their edges may be other states than the real ones, or have other shapes.", "The remaining notes are on the crystal's structure and ground state.", "The magnetic order is undecided, since the lowest states are too close to rank with confidence.", "The gap depends on the order: in r²SCAN+rVV10 and on the same k-points, another state, with opposed spins and no net moment, has a gap that is 0.10 eV wider."]}, "run_times": {"this_property": ["r²SCAN+rVV10 single point with band energies, 6 runs (12 atoms, 168 k-points, spin-polarised): from 1.9 min (bands at 259 k-points) to 4.4 min (bands at 320 k-points) on 16 vCPUs (Intel Xeon), summing to 17 min.", "BoltzTraP2, band interpolation and Boltzmann transport (12 atoms, 8 bands, 660 irreducible k-points): 41 s on 4 vCPUs (AMD EPYC).", "Together these used 4.7 vCPU-hours."]}}